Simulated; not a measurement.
{"property": "adsorption energy", "adsorbate": "AcOH", "adsorbate_name": "acetic acid", "adsorbate_formula": "C2H4O2", "surface": "bare TiC(100)", "series": ["Adsorption of AcOH on the bare (100) faces of cubic nitrides and carbides, changing the compound"], "definition": "The energy of the slab with one adsorbate, less those of the relaxed clean slab and the free adsorbate, so that a negative one means binding. It has no zero-point, thermal or spin–orbit term.", "method": "Plane-wave PAW DFT, with a dipole correction and Gaussian smearing of 0.2 eV, extrapolated to none. r²SCAN+rVV10 relaxed the slabs at a cutoff of 570 eV with a shifted 2×2 mesh, and their energies are single points with a Γ-centred 3×3 mesh. rev-vdW-DF2 and vdW-DF2 each relaxed the lowest structure and its references again, with no search of its own (so a looser form may be lower in it) and with the slab scaled to its own lattice, at 510 eV (570 for vdW-DF2). The free adsorbate is in a box, at Γ with 0.01 eV of smearing. The DFT code's cutoffs are the middle of a smooth edge, and its single points have its search for lower electronic states. The slab's runs have no spin.", "slab": "The slab was cut from the bulk crystal, with 4 atomic layers. The lowest 2 are held at the bulk's places. Its cell has 52 Ti and 52 C, and one adsorbate on one side, which is 0.82 per nm².", "search": "The learned potential PET-MAD with D3 and another learned potential proposed poses from 240 starts and 48 further moves. DFT took a few steps in 10 trials, and went on to relax 4. The search was for the whole molecule, and didn't look for its reactions, whose products may lie much lower. Starts were put in contact, so a barrier may lie between the gas and a structure here.", "known_errors": "Against 5 measured energies of small molecules on RuO₂, IrO₂ and TiN, r²SCAN+rVV10 failed our check. It missed them by 0.47 eV on average (41% of their mean), mostly binding too strongly. The other methods' errors in the energies were 31% in rev-vdW-DF2, 17% in vdW-DF2 and 36% in RPBE. Against the RPA on its own structures, on Cu, Ru, Mo and TiN, r²SCAN+rVV10 bound molecules more strongly by 0.42 eV on average (44%, in 38 cases), and atoms and radicals by 0.45 eV (12%, in 17). rev-vdW-DF2 did so by 21% and 13%. In 70 random cases, two searches that were at least as thorough as this one differed by over 0.05 eV in five (by up to 1.2 eV, or about 50%), and in a sixth only one of them found a minimum with the molecule whole. So a lower structure is missed in a few per cent or more. In 25 cases, 1.3 to 2 times the area moved the energy by 0.02 eV on average (1%), and 0.19 at most. On ten metallic faces two more held layers moved CO's and O's energies by 0.06 eV on average (2%), and by 0.13 at most.", "adsorption_energy_eV": {"r²SCAN+rVV10": -1.1, "rev-vdW-DF2": -0.98, "vdW-DF2": -0.83}, "agreement": "The 3 functionals agree on the sign. They span 0.27 eV, or 25% of r²SCAN+rVV10's value.", "log10_of_the_desorption_rate_per_s": {"about": "Only an estimate, which takes the binding energy for the barrier. Its prefactor of 1e16 per second is assumed, and could be off by two or three powers of ten. Each 0.1 eV of error in the energy is about another, and r²SCAN+rVV10 mostly binds too strongly, so the true rate is probably higher, and may lie outside the range. A reaction may come first.", "150 °C": {"r²SCAN+rVV10": 3, "range_over_the_functionals": [3, 6]}, "300 °C": {"r²SCAN+rVV10": 6, "range_over_the_functionals": [6, 9]}}, "in_r²SCAN+rVV10": {"geometry": {"about": "A bond here is a distance within 0.4 Å of the sum of two covalent radii, or 0.3 Å with H.", "binding": "1 of its O is bonded to 1 Ti of the surface.", "bonds_to_the_surface": {"adsorbate O (which had bonds to 1 C) to surface Ti (which had 5 C among its neighbours)": {"ang": [2.18], "bond_index_ICOBI": [0.29]}}, "height_of_its_lowest_O_over_the_outermost_C_and_Ti_ang": 2.24, "its_most_changed_bonds_free_and_adsorbed_ang": {"O–H": [[0.968, 1.03]], "C–O": [[1.356, 1.309], [1.203, 1.232]], "C–H": [[1.09, 1.085], [1.085, 1.089], [1.091, 1.092]]}, "largest_move_in_the_slab_but_for_H_ang": {"Ti": 0.12}, "shortest_distance_to_its_periodic_images_ang": 8.61}, "parts_of_the_energy_eV": {"straining_the_slab": 0.12, "straining_the_adsorbate": 0.16, "joining_the_two_in_those_shapes": -1.38}, "rVV10's_term_within_the_whole_eV": -0.24, "bader_charges_e": {"net_on_the_adsorbate's_atoms": -0.09, "at_its_closest_bonds_before_and_after": {"adsorbate O (which had bonds to 1 C)": [-1.23, -1.27], "surface Ti (which had 5 C among its neighbours)": [1.78, 1.86]}}, "dipole_of_the_free_adsorbate_debye": 1.77, "work_function_clean_and_covered_eV": [4.51, 3.93], "d_band_centre_of_the_clean_site_from_the_fermi_level_eV": {"Ti": 1.78}, "other_relaxed_structures": [{"binding": "2 of its O are each bonded to 1 Ti of the surface; 1 of its C is bonded to 1 C of the surface.", "closest_bonds": ["adsorbate O (which had bonds to 1 C) to surface Ti (which had 5 C among its neighbours), 1.94 Å", "adsorbate O (which had bonds to 1 C and 1 H) to surface Ti (which had 5 C among its neighbours), 2.13 Å"], "energy_from_the_same_zero_eV": -0.98}], "structure": {"about": "In Å, from the slab's nearest atom, with z along the outward normal.", "cell_ang": [[11.016, 0.0, 0.0], [0.0, 11.016, 0.0], [0.0, 0.0, 28.0]], "adsorbate": ["C 1.78 0.25 4.50", "C 1.42 0.24 3.05", "O 2.26 0.44 2.17", "O 0.16 -0.01 2.80", "H 1.75 -0.77 4.87", "H 1.05 0.83 5.06", "H 2.78 0.65 4.63", "H 0.03 -0.02 1.78"], "nearest_atoms_of_the_slab": ["C 0.00 0.00 0.00", "Ti 2.15 0.43 -0.01", "Ti 0.44 -2.13 -0.14", "Ti -2.11 -0.42 -0.14", "Ti -0.42 2.13 -0.14", "C 4.27 0.85 -0.04", "C 2.56 -1.71 -0.03", "C 1.71 2.56 -0.03", "C -1.68 -2.54 -0.03", "C -2.53 1.70 -0.03", "Ti 4.68 -1.27 -0.13", "Ti 3.83 2.98 -0.13"]}}, "as_the_other_functionals_relaxed_it": {"rev-vdW-DF2": {"lattice_longer_by_percent": 0.0, "bond_from_its_O_to_Ti_ang": 2.19}, "vdW-DF2": {"lattice_longer_by_percent": 2.0, "bond_from_its_O_to_Ti_ang": 2.27}}, "orbital_levels_from_the_vacuum_eV": {"about": "An empty level within 1.2 eV of the vacuum is left out.", "r²SCAN+rVV10": {"free_adsorbate": {"highest_filled": -6.82}}}, "runs_below": "They are those on the slab with its adsorbate, and any that ran out of memory. The references' had like inputs, and are left out with their warnings. The first steps were stopped after six on purpose, which the DFT code can call a failure.", "run_times": ["relaxations with a learned potential, and not DFT (112 atoms): 39 s on one shared H100.", "search for poses with the learned potential PET-MAD-S 1.6.0 and D3 (112 atoms): 1,022 s on 16 vCPUs (AMD EPYC).", "r²SCAN+rVV10 first steps from several poses in the DFT code, 3 runs (112 atoms): 396 to 2,703 s each on 8 vCPUs (AMD EPYC, Intel Xeon).", "r²SCAN+rVV10 relaxation, 4 runs (112 atoms): 735 to 1,546 s each on 8 vCPUs (AMD EPYC, Intel Xeon).", "r²SCAN+rVV10 single point, 2 runs (112 atoms): 227 to 575 s each on 16 vCPUs (AMD EPYC).", "rev-vdW-DF2 relaxation (112 atoms): 843 s on 8 vCPUs (Intel Xeon).", "rev-vdW-DF2 single point (112 atoms): 50 s on 16 vCPUs (AMD EPYC).", "vdW-DF2 relaxation (112 atoms): 1,859 s on 8 vCPUs (Intel Xeon).", "vdW-DF2 single point (112 atoms): 166 s on 16 vCPUs (Intel Xeon).", "run in the DFT code that needed more memory: 390 s on 8 vCPUs (AMD EPYC)."]}